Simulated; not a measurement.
{"formula": "MnUI6", "space_group": "P-31m", "property": "a calculation that gave no result", "of": {"calculation": "an absorption spectrum", "settings": {"gap": "HSE06", "wavelength": 589, "thickness": 500}}, "method": {"name": "an absorption spectrum, for the crystal as relaxed in r²SCAN+U+rVV10 (U = 1.7 eV on Mn)", "program": "dft"}, "notes": ["The remaining notes are on the crystal's structure and ground state.", "A partly filled 5f shell has several states in r²SCAN, and a calculation can end in one that is up to 0.1 eV per atom above the lowest, with another gap and another ranking of the magnetic orders. An order of the 5f electrons can distort a crystal far more here than it really does: in our tests it strained a cubic one by 3.5%.", "The ground state's moments on uranium are the spins alone, without the orbital moments that spin–orbit coupling brings. The real moments on uranium, and their order, may be quite different, or they may vanish.", "r²SCAN puts the filled 5f levels of uranium too high and the empty ones too low, so the real gap may be much wider than r²SCAN's, as it was by 1.5 to 2 eV in our tests of three dioxides.", "With spin–orbit coupling a gap in r²SCAN+U+rVV10 is usually too narrow, so it needn't be nearer the real one than the gap without.", "r²SCAN+U+rVV10 can choose the wrong magnetic order, or give one to a crystal that really has none."], "caution": "The crystal's structure or ground state is in some doubt; see the notes after the results.", "structure": {"cell": {"a": 7.269, "c": 7.154}, "sites": [["Mn", "1a", 0, 0, 0], ["U", "1b", 0, 0, 0.5], ["I", "6k", 0.3254, 0, 0.24]], "relaxed_in": "r²SCAN+U+rVV10 (U = 1.7 eV on Mn)", "starting_structure": "a calculated one from the Alexandria database"}, "ground_state": {"method": "r²SCAN+U+rVV10", "program": "dft", "energy_above_hull_meV_per_atom": 3, "magnetic_order": "antiferromagnetic", "kind_of_order_is_decided_in_this_method": false}, "notes_on_the_results": {"notes": ["The electrons settled in another state when the spectrum was calculated.", "The remaining notes are on the crystal's structure and ground state.", "The crystal's relaxation began in space group C2/m with 8 atoms in the primitive cell, and ended within 0.03 Å of the higher symmetry of space group P-31m.", "The magnetic order is undecided, since the lowest states are too close to rank with confidence.", "The gap depends on the order: in r²SCAN+U+rVV10 and on the same k-points, another state, with a net moment of 3.0 μB per formula unit, has a gap that is 0.06 eV narrower.", "The ground state's band edges weren't searched for again with spin–orbit coupling, so its gap with that may be too wide."]}, "run_times": {"this_calculation": ["HSE06 single point with band energies, 2 runs (16 atoms, 12 k-points, bands at 8 k-points, spin-polarised): 9.9 to 73 min each on 32 vCPUs.", "PBEsol+U single point, 2 runs (16 atoms, 4 k-points, spin-polarised): 20 s to 4.5 min each on 4 vCPUs.", "PBEsol+U search for the lowest filling of the orbitals (16 atoms, 4 k-points, spin-polarised, light settings): 5.0 min on 4 vCPUs (Intel Xeon Platinum 8488C).", "r²SCAN+U+rVV10 single point with independent-particle optics, with its SCF unconverged, 2 runs (16 atoms, 96 k-points, 143 empty bands, spin-polarised): 8.3 to 21 min each on 16 vCPUs (AMD EPYC).", "r²SCAN+U+rVV10 single point with independent-particle optics (16 atoms, 96 k-points, 143 empty bands, k·p interpolation between the k-points, spin-polarised): 1.9 h on 32 vCPUs (Intel Xeon).", "Together these used 115 vCPU-hours."]}}